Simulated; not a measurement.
{"material": "amorphous B₀.₉Sc₀.₁O₁.₂₉N₀.₁₄ on 4H-SiC", "family": "amorphous insulators on GaN and silicon carbide", "design": {"channel": "4H-SiC", "host": "B", "guest": "Sc", "share": 0.1, "nitrogen": 0.1}, "what": "one periodic stack of amorphous B₀.₉Sc₀.₁O₁.₂₉N₀.₁₄ and 4H-SiC(0001), with two interfaces", "formula": "Sc5B45C120H24N8O75Si120", "method": "Quenched from the melt with the learned potential PET-MAD, and partly relaxed in r²SCAN with the channel's inner planes held. The barriers use this stack's line-up, HSE06 edges for the channel, and dielectric-dependent PBE0 edges for the vibrating glass. The channel is two mirrored halves, whose backs are capped with hydrogen and face each other across a gap.", "check_against_measurements": {"summary": "Barriers for holes were compared with 18 photoemission values from three groups, mostly of simple oxides on GaN. A change of insulator within one group's values was 0.63 eV off, against 1.03 eV for predicting no change, but among the metal oxides alone it was hardly better than predicting no change. Barriers for electrons failed the same check (1.6 eV off, no better than no change), and oxynitrides, the interface's own dipole and the other properties are unchecked.", "properties": {"barrier for holes": {"bar": "missed, with an error in a change of 0.63 eV, where 0.5 was allowed and predicting no change gives 1.03", "least_change_taken_as_resolved": "0.65 eV"}}, "failed": {"barrier for electrons": "an error in a change of 1.63 eV, against a bar of 0.50 and 1.60 for predicting no change"}}, "known_limit": "Against 12 measured cases on GaN and SiC, ten of this method's conduction edges were within about 0.8 eV, as often high as low. MgO's was about 3 eV too low, and that of an oxide of Al and Ti 1.5 eV too high. So a change in the barrier for electrons between insulators was no better than predicting none.", "caveats": ["By our own rule, a cell is partly crystallised if its cations' strongest Bragg peak is over half a perfect crystal's. Glassy ones have 0.15 to 0.4 of it, and some lie between.", "The hybrid's gaps of these glasses can miss those of real films by about 2 eV either way. Silica's is 9.9 eV against a measured 8.9 (Afanas'ev and Stesmans, 2000), and MgO's barriers on GaN are 2.3 eV for holes and 0.1 for electrons, against a measured 1.2 and 2.8 (Supardan and colleagues, 2019)."], "quench_ps": 13.8, "partly_crystallised": false, "strongest_bragg_peak_of_the_cations": 0.117, "barriers_ev": {"electrons": 3.909, "holes": 1.676}, "r2scan_gap_at_one_k_point_ev": 1.898, "largest_force_left_ev_angstrom": 0.206, "structure_from_learned_potential": {"lattice_angstrom": [[9.228, 5.328, 0.0], [-9.228, 5.328, 0.0], [0.0, 0.0, 47.375]], "sites_fractional": [["Si", 0.0011, 0.5003, 0.5796], ["Si", 0.1638, 0.8428, 0.579], ["Si", 0.0021, 0.0038, 0.5752], ["Si", 0.1687, 0.3341, 0.5769], ["Si", 0.3347, 0.6653, 0.5777], ["Si", 0.3284, 0.1672, 0.5775], ["Si", 0.4955, 0.5054, 0.5776], ["Si", 0.6685, 0.8472, 0.5793], ["Si", 0.4875, 0.9941, 0.5787], ["Si", 0.6686, 0.3494, 0.582], ["Si", 0.8339, 0.6692, 0.5782], ["Si", 0.8378, 0.1703, 0.5777], ["C", 0.1671, 0.672, 0.5678], ["C", 0.3307, 0.0024, 0.5641], ["C", 0.1667, 0.1692, 0.5628], ["C", 0.3312, 0.5011, 0.5632], ["C", 0.4995, 0.8352, 0.565], ["C", 0.4993, 0.3374, 0.5668], ["C", 0.6667, 0.6743, 0.5667], ["C", 0.8343, 0.0041, 0.5643], ["C", 0.6639, 0.1703, 0.5697], ["C", 0.8356, 0.5023, 0.5657], ["C", 0.9972, 0.8339, 0.5643], ["C", 0.0005, 0.336, 0.565], ["Si", 0.1664, 0.6678, 0.5261], ["Si", 0.3327, 1.0, 0.5249], ["Si", 0.1671, 0.1673, 0.5242], ["Si", 0.333, 0.4999, 0.5244], ["Si", 0.5, 0.8333, 0.5252], ["Si", 0.5001, 0.334, 0.5259], ["Si", 0.6667, 0.6687, 0.5258], ["Si", 0.8332, 0.0003, 0.5247], ["Si", 0.6658, 0.168, 0.5265], ["Si", 0.8336, 0.4998, 0.5257], ["Si", 0.9996, 0.8329, 0.5248], ["Si", 0.9998, 0.3337, 0.5251], ["C", 0.1667, 0.5, 0.5121], ["C", 0.3333, 0.8333, 0.5121], ["C", 0.1667, 1.0, 0.5121], ["C", 0.3333, 0.3333, 0.5121], ["C", 0.5, 0.6667, 0.5121], ["C", 0.5, 0.1667, 0.5121], ["C", 0.6667, 0.5, 0.5121], ["C", 0.8333, 0.8333, 0.5121], ["C", 0.6667, 1.0, 0.5121], ["C", 0.8333, 0.3333, 0.5121], ["C", 0.0, 0.6667, 0.5121], ["C", 0.0, 0.1667, 0.5121], ["Si", 0.1667, 0.5, 0.4722], ["Si", 0.3333, 0.8333, 0.4722], ["Si", 0.1667, 1.0, 0.4722], ["Si", 0.3333, 0.3333, 0.4722], ["Si", 0.5, 0.6667, 0.4722], ["Si", 0.5, 0.1667, 0.4722], ["Si", 0.6667, 0.5, 0.4722], ["Si", 0.8333, 0.8333, 0.4722], ["Si", 0.6667, 1.0, 0.4722], ["Si", 0.8333, 0.3333, 0.4722], ["Si", 0.0, 0.6667, 0.4722], ["Si", 0.0, 0.1667, 0.4722], ["C", 0.1667, 0.6667, 0.4588], ["C", 0.3333, 0.0, 0.4588], ["C", 0.1667, 0.1667, 0.4588], ["C", 0.3333, 0.5, 0.4588], ["C", 0.5, 0.8333, 0.4588], ["C", 0.5, 0.3333, 0.4588], ["C", 0.6667, 0.6667, 0.4588], ["C", 0.8333, 0.0, 0.4588], ["C", 0.6667, 0.1667, 0.4588], ["C", 0.8333, 0.5, 0.4588], ["C", 0.0, 0.8333, 0.4588], ["C", 0.0, 0.3333, 0.4588], ["Si", 0.1667, 0.6667, 0.419], ["Si", 0.3333, 0.0, 0.419], ["Si", 0.1667, 0.1667, 0.419], ["Si", 0.3333, 0.5, 0.419], ["Si", 0.5, 0.8333, 0.419], ["Si", 0.5, 0.3333, 0.419], ["Si", 0.6667, 0.6667, 0.419], ["Si", 0.8333, 0.0, 0.419], ["Si", 0.6667, 0.1667, 0.419], ["Si", 0.8333, 0.5, 0.419], ["Si", 0.0, 0.8333, 0.419], ["Si", 0.0, 0.3333, 0.419], ["C", 1.0, 0.5, 0.4058], ["C", 0.1667, 0.8333, 0.4058], ["C", 0.0, 0.0, 0.4058], ["C", 0.1667, 0.3333, 0.4058], ["C", 0.3333, 0.6667, 0.4058], ["C", 0.3333, 0.1667, 0.4058], ["C", 0.5, 0.5, 0.4058], ["C", 0.6667, 0.8333, 0.4058], ["C", 0.5, 1.0, 0.4058], ["C", 0.6667, 0.3333, 0.4058], ["C", 0.8333, 0.6667, 0.4058], ["C", 0.8333, 0.1667, 0.4058], ["Si", 1.0, 0.5, 0.3659], ["Si", 0.1667, 0.8333, 0.3659], ["Si", 0.0, 0.0, 0.3659], ["Si", 0.1667, 0.3333, 0.3659], ["Si", 0.3333, 0.6667, 0.3659], ["Si", 0.3333, 0.1667, 0.3659], ["Si", 0.5, 0.5, 0.3659], ["Si", 0.6667, 0.8333, 0.3659], ["Si", 0.5, 1.0, 0.3659], ["Si", 0.6667, 0.3333, 0.3659], ["Si", 0.8333, 0.6667, 0.3659], ["Si", 0.8333, 0.1667, 0.3659], ["C", 0.1667, 0.6667, 0.3526], ["C", 0.3333, 0.0, 0.3526], ["C", 0.1667, 0.1667, 0.3526], ["C", 0.3333, 0.5, 0.3526], ["C", 0.5, 0.8333, 0.3526], ["C", 0.5, 0.3333, 0.3526], ["C", 0.6667, 0.6667, 0.3526], ["C", 0.8333, 0.0, 0.3526], ["C", 0.6667, 0.1667, 0.3526], ["C", 0.8333, 0.5, 0.3526], ["C", 0.0, 0.8333, 0.3526], ["C", 0.0, 0.3333, 0.3526], ["H", 0.1667, 0.6667, 0.33], ["H", 0.3333, 0.0, 0.33], ["H", 0.1667, 0.1667, 0.33], ["H", 0.3333, 0.5, 0.33], ["H", 0.5, 0.8333, 0.33], ["H", 0.5, 0.3333, 0.33], ["H", 0.6667, 0.6667, 0.33], ["H", 0.8333, 0.0, 0.33], ["H", 0.6667, 0.1667, 0.33], ["H", 0.8333, 0.5, 0.33], ["H", 0.0, 0.8333, 0.33], ["H", 0.0, 0.3333, 0.33], ["Si", 0.0027, 0.4978, 0.0015], ["Si", 0.16, 0.8309, 1.0], ["Si", 0.9927, 0.0005, 0.998], ["Si", 0.1632, 0.3371, 0.0015], ["Si", 0.3369, 0.6708, 0.0015], ["Si", 0.3317, 0.1708, 0.0005], ["Si", 0.496, 0.4945, 0.001], ["Si", 0.6572, 0.8318, 0.9993], ["Si", 0.5, 0.0062, 0.0016], ["Si", 0.6639, 0.3288, 0.001], ["Si", 0.8377, 0.669, 0.9992], ["Si", 0.8321, 0.1673, 0.0027], ["C", 0.1672, 0.6682, 0.0134], ["C", 0.3284, 0.0003, 0.0121], ["C", 0.1618, 0.1666, 0.0119], ["C", 0.3332, 0.5013, 0.0139], ["C", 0.4989, 0.8382, 0.0143], ["C", 0.4995, 0.332, 0.0144], ["C", 0.6656, 0.666, 0.011], ["C", 0.8277, 0.9963, 0.0126], ["C", 0.6664, 0.1675, 0.0152], ["C", 0.833, 0.4995, 0.0121], ["C", 0.9978, 0.8371, 0.0131], ["C", 0.9978, 0.3322, 0.0155], ["Si", 0.1669, 0.6672, 0.0533], ["Si", 0.3321, 0.9998, 0.0529], ["Si", 0.1653, 0.166, 0.0528], ["Si", 0.3333, 0.5002, 0.0536], ["Si", 0.5002, 0.8346, 0.0537], ["Si", 0.5, 0.333, 0.0538], ["Si", 0.6668, 0.6668, 0.0525], ["Si", 0.8323, 0.9987, 0.053], ["Si", 0.6667, 0.1669, 0.0542], ["Si", 0.8332, 0.5, 0.0529], ["Si", 0.9995, 0.8345, 0.053], ["Si", 0.9997, 0.3333, 0.0543], ["C", 0.1667, 0.5, 0.0663], ["C", 0.3333, 0.8333, 0.0663], ["C", 0.1667, 1.0, 0.0663], ["C", 0.3333, 0.3333, 0.0663], ["C", 0.5, 0.6667, 0.0663], ["C", 0.5, 0.1667, 0.0663], ["C", 0.6667, 0.5, 0.0663], ["C", 0.8333, 0.8333, 0.0663], ["C", 0.6667, 1.0, 0.0663], ["C", 0.8333, 0.3333, 0.0663], ["C", 0.0, 0.6667, 0.0663], ["C", 0.0, 0.1667, 0.0663], ["Si", 0.1667, 0.5, 0.1063], ["Si", 0.3333, 0.8333, 0.1063], ["Si", 0.1667, 1.0, 0.1063], ["Si", 0.3333, 0.3333, 0.1063], ["Si", 0.5, 0.6667, 0.1063], ["Si", 0.5, 0.1667, 0.1063], ["Si", 0.6667, 0.5, 0.1063], ["Si", 0.8333, 0.8333, 0.1063], ["Si", 0.6667, 1.0, 0.1063], ["Si", 0.8333, 0.3333, 0.1063], ["Si", 0.0, 0.6667, 0.1063], ["Si", 0.0, 0.1667, 0.1063], ["C", 0.1667, 0.6667, 0.1196], ["C", 0.3333, 0.0, 0.1196], ["C", 0.1667, 0.1667, 0.1196], ["C", 0.3333, 0.5, 0.1196], ["C", 0.5, 0.8333, 0.1196], ["C", 0.5, 0.3333, 0.1196], ["C", 0.6667, 0.6667, 0.1196], ["C", 0.8333, 0.0, 0.1196], ["C", 0.6667, 0.1667, 0.1196], ["C", 0.8333, 0.5, 0.1196], ["C", 0.0, 0.8333, 0.1196], ["C", 0.0, 0.3333, 0.1196], ["Si", 0.1667, 0.6667, 0.1595], ["Si", 0.3333, 0.0, 0.1595], ["Si", 0.1667, 0.1667, 0.1595], ["Si", 0.3333, 0.5, 0.1595], ["Si", 0.5, 0.8333, 0.1595], ["Si", 0.5, 0.3333, 0.1595], ["Si", 0.6667, 0.6667, 0.1595], ["Si", 0.8333, 0.0, 0.1595], ["Si", 0.6667, 0.1667, 0.1595], ["Si", 0.8333, 0.5, 0.1595], ["Si", 0.0, 0.8333, 0.1595], ["Si", 0.0, 0.3333, 0.1595], ["C", 1.0, 0.5, 0.1726], ["C", 0.1667, 0.8333, 0.1726], ["C", 0.0, 0.0, 0.1726], ["C", 0.1667, 0.3333, 0.1726], ["C", 0.3333, 0.6667, 0.1726], ["C", 0.3333, 0.1667, 0.1726], ["C", 0.5, 0.5, 0.1726], ["C", 0.6667, 0.8333, 0.1726], ["C", 0.5, 1.0, 0.1726], ["C", 0.6667, 0.3333, 0.1726], ["C", 0.8333, 0.6667, 0.1726], ["C", 0.8333, 0.1667, 0.1726], ["Si", 1.0, 0.5, 0.2126], ["Si", 0.1667, 0.8333, 0.2126], ["Si", 0.0, 0.0, 0.2126], ["Si", 0.1667, 0.3333, 0.2126], ["Si", 0.3333, 0.6667, 0.2126], ["Si", 0.3333, 0.1667, 0.2126], ["Si", 0.5, 0.5, 0.2126], ["Si", 0.6667, 0.8333, 0.2126], ["Si", 0.5, 1.0, 0.2126], ["Si", 0.6667, 0.3333, 0.2126], ["Si", 0.8333, 0.6667, 0.2126], ["Si", 0.8333, 0.1667, 0.2126], ["C", 0.1667, 0.6667, 0.2259], ["C", 0.3333, 0.0, 0.2259], ["C", 0.1667, 0.1667, 0.2259], ["C", 0.3333, 0.5, 0.2259], ["C", 0.5, 0.8333, 0.2259], ["C", 0.5, 0.3333, 0.2259], ["C", 0.6667, 0.6667, 0.2259], ["C", 0.8333, 0.0, 0.2259], ["C", 0.6667, 0.1667, 0.2259], ["C", 0.8333, 0.5, 0.2259], ["C", 0.0, 0.8333, 0.2259], ["C", 0.0, 0.3333, 0.2259], ["H", 0.1667, 0.6667, 0.2485], ["H", 0.3333, 0.0, 0.2485], ["H", 0.1667, 0.1667, 0.2485], ["H", 0.3333, 0.5, 0.2485], ["H", 0.5, 0.8333, 0.2485], ["H", 0.5, 0.3333, 0.2485], ["H", 0.6667, 0.6667, 0.2485], ["H", 0.8333, 0.0, 0.2485], ["H", 0.6667, 0.1667, 0.2485], ["H", 0.8333, 0.5, 0.2485], ["H", 0.0, 0.8333, 0.2485], ["H", 0.0, 0.3333, 0.2485], ["B", 0.4242, 0.4134, 0.8543], ["B", 0.0425, 0.1739, 0.7474], ["O", 0.6309, 0.2459, 0.6746], ["O", 0.6699, 0.0744, 0.6473], ["O", 0.9419, 0.2877, 0.8287], ["O", 0.0442, 0.4782, 0.8823], ["O", 0.3618, 0.5252, 0.6527], ["O", 0.9518, 0.8028, 0.8756], ["O", 0.0503, 0.385, 0.9262], ["O", 0.689, 0.1585, 0.9314], ["O", 0.4362, 0.0374, 0.6568], ["O", 0.1881, 0.2284, 0.7481], ["O", 0.2263, 0.616, 0.8356], ["O", 0.479, 0.5158, 0.6119], ["O", 0.6598, 0.7995, 0.8716], ["O", 0.0799, 0.0097, 0.6981], ["O", 0.6487, 0.2974, 0.9664], ["O", 0.0811, 0.7216, 0.8486], ["B", 0.4887, 0.77, 0.9519], ["B", 0.1524, 0.7531, 0.6591], ["B", 0.0783, 0.4106, 0.9539], ["O", 0.1016, 0.4235, 0.6552], ["B", 0.6499, 0.2701, 0.7508], ["O", 0.1658, 0.7436, 0.8018], ["B", 0.1182, 0.9621, 0.6746], ["O", 0.5015, 0.3111, 0.7101], ["O", 0.0458, 0.6118, 0.6564], ["O", 0.728, 0.0585, 0.7486], ["O", 0.2744, 0.3516, 0.8557], ["O", 0.1474, 0.042, 0.6503], ["B", 0.3847, 0.9253, 0.638], ["O", 0.4805, 0.3247, 0.857], ["B", 0.6561, 0.877, 0.694], ["Sc", 0.0392, 0.1742, 0.6363], ["B", 0.1846, 0.2069, 0.8674], ["B", 0.3973, 0.1751, 0.8645], ["B", 0.9698, 0.8211, 0.9037], ["O", 0.4746, 0.8962, 0.8496], ["N", 0.6942, 0.5736, 0.655], ["B", 0.5823, 0.1247, 0.6591], ["N", 0.3435, 0.5449, 0.739], ["O", 0.024, 0.4882, 0.9675], ["O", 0.9649, 0.5922, 0.7741], ["B", 0.796, 0.136, 0.9414], ["O", 0.2379, 0.616, 0.9158], ["O", 0.6347, 0.9792, 0.7033], ["O", 0.4998, 0.5647, 0.8521], ["B", 0.0533, 0.5087, 0.6408], ["O", 0.6248, 0.8248, 0.9647], ["O", 0.364, 0.6858, 0.9674], ["B", 0.4214, 0.3314, 0.9533], ["O", 0.2477, 0.4265, 0.6947], ["O", 0.3445, 0.1996, 0.966], ["O", 0.2521, 0.1278, 0.8717], ["O", 0.7102, 0.1178, 0.8467], ["B", 0.389, 0.5556, 0.6243], ["O", 0.8865, 0.9665, 0.8349], ["B", 0.974, 0.7561, 0.8496], ["O", 0.6772, 0.3986, 0.616], ["O", 0.682, 0.7749, 0.8127], ["B", 0.3205, 0.6148, 0.7636], ["O", 0.9671, 0.1192, 0.7227], ["B", 0.1578, 0.6925, 0.8287], ["B", 0.0711, 0.5743, 0.7153], ["B", 0.9249, 0.997, 0.9359], ["O", 0.8823, 0.7442, 0.8283], ["N", 0.648, 0.204, 0.7236], ["O", 0.1536, 0.8787, 0.6128], ["B", 0.5878, 0.2567, 0.7018], ["Sc", 0.3544, 0.3569, 0.726], ["O", 0.5176, 0.0363, 0.9672], ["B", 0.5237, 0.4575, 0.9114], ["O", 0.342, 0.6399, 0.6117], ["O", 0.7409, 0.4096, 0.7585], ["O", 0.9599, 0.1179, 0.6737], ["O", 0.0523, 0.1809, 0.8735], ["B", 0.682, 0.6699, 0.6692], ["O", 0.2956, 0.1392, 0.6111], ["B", 0.108, 0.4985, 0.907], ["Sc", 0.8376, 0.0051, 0.8702], ["B", 0.1106, 0.6562, 0.7787], ["O", 0.4032, 0.6573, 0.7869], ["O", 0.1331, 0.813, 0.9655], ["O", 0.8513, 0.0662, 0.9264], ["B", 0.3454, 0.7522, 0.9103], ["O", 0.9405, 0.9276, 0.9132], ["Sc", 0.1053, 0.4108, 0.8509], ["B", 0.8175, 0.1342, 0.771], ["O", 0.1523, 0.3525, 0.9673], ["B", 0.8139, 0.8271, 0.8245], ["O", 0.0064, 0.7474, 0.9222], ["O", 0.6721, 0.8977, 0.6138], ["B", 0.6139, 0.1656, 0.9544], ["N", 0.6683, 0.7708, 0.6845], ["O", 0.513, 0.0867, 0.8158], ["O", 0.1733, 0.3295, 0.6108], ["B", 0.8051, 0.1892, 0.8236], ["O", 0.003, 0.4799, 0.6141], ["N", 0.9416, 0.5221, 0.7243], ["B", 0.1646, 0.014, 0.6209], ["O", 0.2837, 0.7916, 0.6474], ["O", 0.8292, 0.6574, 0.6125], ["O", 0.9751, 0.9977, 0.9629], ["B", 0.883, 0.5091, 0.7515], ["B", 0.0033, 0.747, 0.951], ["O", 0.8492, 0.1504, 0.6132], ["O", 0.9631, 0.1787, 0.7704], ["B", 0.2355, 0.4628, 0.6664], ["B", 0.4077, 0.9328, 0.8712], ["O", 0.8708, 0.6807, 0.9649], ["B", 0.5951, 0.6573, 0.8751], ["O", 0.2015, 0.6151, 0.7055], ["N", 0.4577, 0.083, 0.8654], ["O", 0.4451, 0.9499, 0.6117], ["B", 0.7301, 0.5382, 0.6286], ["O", 0.4758, 0.8036, 0.9249], ["O", 0.5538, 0.1804, 0.7708], ["O", 0.1958, 0.6277, 0.7614], ["O", 0.1254, 0.8393, 0.6764], ["O", 0.0237, 0.0132, 0.6097], ["B", 0.5519, 0.0602, 0.8424], ["B", 0.6015, 0.1375, 0.7934], ["B", 0.0027, 0.0828, 0.6976], ["Sc", 0.488, 0.7277, 0.8234], ["N", 0.7461, 0.1537, 0.7952], ["O", 0.4797, 0.4633, 0.9666], ["O", 0.4466, 0.3337, 0.9246], ["O", 0.3299, 0.8436, 0.8925], ["B", 0.6748, 0.0858, 0.725], ["B", 0.7207, 0.0335, 0.6253], ["O", 0.8416, 0.1767, 0.9686], ["B", 0.2688, 0.537, 0.7146], ["N", 0.5944, 0.5796, 0.8994]]}, "structure_after_r2scan": {"lattice_angstrom": [[9.228, 5.328, 0.0], [-9.228, 5.328, 0.0], [0.0, 0.0, 47.375]], "sites_fractional": [["Si", 0.0037, 0.499, 0.5805], ["Si", 0.165, 0.8411, 0.579], ["Si", 0.0029, 0.0022, 0.5755], ["Si", 0.1695, 0.332, 0.5771], ["Si", 0.3365, 0.6653, 0.5775], ["Si", 0.3297, 0.1656, 0.5772], ["Si", 0.4973, 0.5046, 0.5774], ["Si", 0.6698, 0.8425, 0.5785], ["Si", 0.4912, 0.9954, 0.5784], ["Si", 0.6699, 0.3451, 0.5812], ["Si", 0.8337, 0.6658, 0.5783], ["Si", 0.8373, 0.167, 0.5777], ["C", 0.1682, 0.6705, 0.5678], ["C", 0.3324, 0.001, 0.564], ["C", 0.1675, 0.1677, 0.5627], ["C", 0.3319, 0.4999, 0.5633], ["C", 0.5008, 0.8347, 0.5648], ["C", 0.5002, 0.3362, 0.5665], ["C", 0.668, 0.6717, 0.566], ["C", 0.8354, 0.0023, 0.564], ["C", 0.6657, 0.1691, 0.5687], ["C", 0.838, 0.5007, 0.5656], ["C", 0.9974, 0.832, 0.5644], ["C", 0.0009, 0.3342, 0.5655], ["Si", 0.1665, 0.6675, 0.5263], ["Si", 0.3328, 0.9997, 0.525], ["Si", 0.167, 0.1671, 0.5243], ["Si", 0.3329, 0.4995, 0.5246], ["Si", 0.5, 0.8331, 0.5252], ["Si", 0.5, 0.3336, 0.5259], ["Si", 0.667, 0.6682, 0.5257], ["Si", 0.8337, 0.0001, 0.5247], ["Si", 0.6663, 0.1677, 0.5265], ["Si", 0.8345, 0.4996, 0.5259], ["Si", 0.9994, 0.8325, 0.5251], ["Si", 0.9998, 0.3334, 0.5255], ["C", 0.1667, 0.5, 0.5121], ["C", 0.3333, 0.8333, 0.5121], ["C", 0.1667, 1.0, 0.5121], ["C", 0.3333, 0.3333, 0.5121], ["C", 0.5, 0.6667, 0.5121], ["C", 0.5, 0.1667, 0.5121], ["C", 0.6667, 0.5, 0.5121], ["C", 0.8333, 0.8333, 0.5121], ["C", 0.6667, 1.0, 0.5121], ["C", 0.8333, 0.3333, 0.5121], ["C", 0.0, 0.6667, 0.5121], ["C", 0.0, 0.1667, 0.5121], ["Si", 0.1667, 0.5, 0.4722], ["Si", 0.3333, 0.8333, 0.4722], ["Si", 0.1667, 1.0, 0.4722], ["Si", 0.3333, 0.3333, 0.4722], ["Si", 0.5, 0.6667, 0.4722], ["Si", 0.5, 0.1667, 0.4722], ["Si", 0.6667, 0.5, 0.4722], ["Si", 0.8333, 0.8333, 0.4722], ["Si", 0.6667, 1.0, 0.4722], ["Si", 0.8333, 0.3333, 0.4722], ["Si", 0.0, 0.6667, 0.4722], ["Si", 0.0, 0.1667, 0.4722], ["C", 0.1667, 0.6667, 0.4588], ["C", 0.3333, 0.0, 0.4588], ["C", 0.1667, 0.1667, 0.4588], ["C", 0.3333, 0.5, 0.4588], ["C", 0.5, 0.8333, 0.4588], ["C", 0.5, 0.3333, 0.4588], ["C", 0.6667, 0.6667, 0.4588], ["C", 0.8333, 0.0, 0.4588], ["C", 0.6667, 0.1667, 0.4588], ["C", 0.8333, 0.5, 0.4588], ["C", 0.0, 0.8333, 0.4588], ["C", 0.0, 0.3333, 0.4588], ["Si", 0.1667, 0.6667, 0.419], ["Si", 0.3333, 0.0, 0.419], ["Si", 0.1667, 0.1667, 0.419], ["Si", 0.3333, 0.5, 0.419], ["Si", 0.5, 0.8333, 0.419], ["Si", 0.5, 0.3333, 0.419], ["Si", 0.6667, 0.6667, 0.419], ["Si", 0.8333, 0.0, 0.419], ["Si", 0.6667, 0.1667, 0.419], ["Si", 0.8333, 0.5, 0.419], ["Si", 0.0, 0.8333, 0.419], ["Si", 0.0, 0.3333, 0.419], ["C", 1.0, 0.5, 0.4058], ["C", 0.1667, 0.8333, 0.4058], ["C", 0.0, 0.0, 0.4058], ["C", 0.1667, 0.3333, 0.4058], ["C", 0.3333, 0.6667, 0.4058], ["C", 0.3333, 0.1667, 0.4058], ["C", 0.5, 0.5, 0.4058], ["C", 0.6667, 0.8333, 0.4058], ["C", 0.5, 1.0, 0.4058], ["C", 0.6667, 0.3333, 0.4058], ["C", 0.8333, 0.6667, 0.4058], ["C", 0.8333, 0.1667, 0.4058], ["Si", 1.0, 0.5, 0.3659], ["Si", 0.1667, 0.8333, 0.3659], ["Si", 0.0, 0.0, 0.3659], ["Si", 0.1667, 0.3333, 0.3659], ["Si", 0.3333, 0.6667, 0.3659], ["Si", 0.3333, 0.1667, 0.3659], ["Si", 0.5, 0.5, 0.3659], ["Si", 0.6667, 0.8333, 0.3659], ["Si", 0.5, 1.0, 0.3659], ["Si", 0.6667, 0.3333, 0.3659], ["Si", 0.8333, 0.6667, 0.3659], ["Si", 0.8333, 0.1667, 0.3659], ["C", 0.1667, 0.6667, 0.3526], ["C", 0.3333, 0.0, 0.3526], ["C", 0.1667, 0.1667, 0.3526], ["C", 0.3333, 0.5, 0.3526], ["C", 0.5, 0.8333, 0.3526], ["C", 0.5, 0.3333, 0.3526], ["C", 0.6667, 0.6667, 0.3526], ["C", 0.8333, 0.0, 0.3526], ["C", 0.6667, 0.1667, 0.3526], ["C", 0.8333, 0.5, 0.3526], ["C", 0.0, 0.8333, 0.3526], ["C", 0.0, 0.3333, 0.3526], ["H", 0.1667, 0.6667, 0.33], ["H", 0.3333, 0.0, 0.33], ["H", 0.1667, 0.1667, 0.33], ["H", 0.3333, 0.5, 0.33], ["H", 0.5, 0.8333, 0.33], ["H", 0.5, 0.3333, 0.33], ["H", 0.6667, 0.6667, 0.33], ["H", 0.8333, 0.0, 0.33], ["H", 0.6667, 0.1667, 0.33], ["H", 0.8333, 0.5, 0.33], ["H", 0.0, 0.8333, 0.33], ["H", 0.0, 0.3333, 0.33], ["Si", 0.0026, 0.4971, 0.0018], ["Si", 0.1615, 0.8293, 0.0002], ["Si", 0.9943, 0.9969, 0.9978], ["Si", 0.1643, 0.3371, 0.0008], ["Si", 0.3374, 0.6694, 0.0009], ["Si", 0.333, 0.1701, 0.9998], ["Si", 0.4981, 0.4934, 0.0007], ["Si", 0.6586, 0.8284, 0.9995], ["Si", 0.5011, 0.0033, 0.0009], ["Si", 0.6655, 0.3259, 0.0005], ["Si", 0.8387, 0.6664, 0.9994], ["Si", 0.8344, 0.1649, 0.0022], ["C", 0.1685, 0.6669, 0.0136], ["C", 0.3301, 0.9996, 0.0118], ["C", 0.1627, 0.1657, 0.0114], ["C", 0.3348, 0.5003, 0.0136], ["C", 0.4996, 0.8362, 0.0142], ["C", 0.5011, 0.3304, 0.0142], ["C", 0.6671, 0.6638, 0.0115], ["C", 0.8292, 0.994, 0.0125], ["C", 0.668, 0.1649, 0.0149], ["C", 0.8327, 0.497, 0.0124], ["C", 0.9989, 0.8351, 0.0134], ["C", 0.9986, 0.331, 0.0153], ["Si", 0.1674, 0.6669, 0.0533], ["Si", 0.3324, 0.9998, 0.0527], ["Si", 0.1653, 0.1659, 0.0525], ["Si", 0.3335, 0.5, 0.0533], ["Si", 0.5002, 0.8343, 0.0535], ["Si", 0.5004, 0.3327, 0.0535], ["Si", 0.6671, 0.6662, 0.0525], ["Si", 0.8324, 0.9981, 0.0528], ["Si", 0.667, 0.1664, 0.0539], ["Si", 0.8327, 0.4991, 0.0529], ["Si", 0.9996, 0.8342, 0.053], ["Si", 0.9997, 0.3329, 0.0541], ["C", 0.1667, 0.5, 0.0663], ["C", 0.3333, 0.8333, 0.0663], ["C", 0.1667, 1.0, 0.0663], ["C", 0.3333, 0.3333, 0.0663], ["C", 0.5, 0.6667, 0.0663], ["C", 0.5, 0.1667, 0.0663], ["C", 0.6667, 0.5, 0.0663], ["C", 0.8333, 0.8333, 0.0663], ["C", 0.6667, 1.0, 0.0663], ["C", 0.8333, 0.3333, 0.0663], ["C", 0.0, 0.6667, 0.0663], ["C", 0.0, 0.1667, 0.0663], ["Si", 0.1667, 0.5, 0.1063], ["Si", 0.3333, 0.8333, 0.1063], ["Si", 0.1667, 1.0, 0.1063], ["Si", 0.3333, 0.3333, 0.1063], ["Si", 0.5, 0.6667, 0.1063], ["Si", 0.5, 0.1667, 0.1063], ["Si", 0.6667, 0.5, 0.1063], ["Si", 0.8333, 0.8333, 0.1063], ["Si", 0.6667, 1.0, 0.1063], ["Si", 0.8333, 0.3333, 0.1063], ["Si", 0.0, 0.6667, 0.1063], ["Si", 0.0, 0.1667, 0.1063], ["C", 0.1667, 0.6667, 0.1196], ["C", 0.3333, 0.0, 0.1196], ["C", 0.1667, 0.1667, 0.1196], ["C", 0.3333, 0.5, 0.1196], ["C", 0.5, 0.8333, 0.1196], ["C", 0.5, 0.3333, 0.1196], ["C", 0.6667, 0.6667, 0.1196], ["C", 0.8333, 0.0, 0.1196], ["C", 0.6667, 0.1667, 0.1196], ["C", 0.8333, 0.5, 0.1196], ["C", 0.0, 0.8333, 0.1196], ["C", 0.0, 0.3333, 0.1196], ["Si", 0.1667, 0.6667, 0.1595], ["Si", 0.3333, 0.0, 0.1595], ["Si", 0.1667, 0.1667, 0.1595], ["Si", 0.3333, 0.5, 0.1595], ["Si", 0.5, 0.8333, 0.1595], ["Si", 0.5, 0.3333, 0.1595], ["Si", 0.6667, 0.6667, 0.1595], ["Si", 0.8333, 0.0, 0.1595], ["Si", 0.6667, 0.1667, 0.1595], ["Si", 0.8333, 0.5, 0.1595], ["Si", 0.0, 0.8333, 0.1595], ["Si", 0.0, 0.3333, 0.1595], ["C", 1.0, 0.5, 0.1726], ["C", 0.1667, 0.8333, 0.1726], ["C", 0.0, 0.0, 0.1726], ["C", 0.1667, 0.3333, 0.1726], ["C", 0.3333, 0.6667, 0.1726], ["C", 0.3333, 0.1667, 0.1726], ["C", 0.5, 0.5, 0.1726], ["C", 0.6667, 0.8333, 0.1726], ["C", 0.5, 1.0, 0.1726], ["C", 0.6667, 0.3333, 0.1726], ["C", 0.8333, 0.6667, 0.1726], ["C", 0.8333, 0.1667, 0.1726], ["Si", 1.0, 0.5, 0.2126], ["Si", 0.1667, 0.8333, 0.2126], ["Si", 0.0, 0.0, 0.2126], ["Si", 0.1667, 0.3333, 0.2126], ["Si", 0.3333, 0.6667, 0.2126], ["Si", 0.3333, 0.1667, 0.2126], ["Si", 0.5, 0.5, 0.2126], ["Si", 0.6667, 0.8333, 0.2126], ["Si", 0.5, 1.0, 0.2126], ["Si", 0.6667, 0.3333, 0.2126], ["Si", 0.8333, 0.6667, 0.2126], ["Si", 0.8333, 0.1667, 0.2126], ["C", 0.1667, 0.6667, 0.2259], ["C", 0.3333, 0.0, 0.2259], ["C", 0.1667, 0.1667, 0.2259], ["C", 0.3333, 0.5, 0.2259], ["C", 0.5, 0.8333, 0.2259], ["C", 0.5, 0.3333, 0.2259], ["C", 0.6667, 0.6667, 0.2259], ["C", 0.8333, 0.0, 0.2259], ["C", 0.6667, 0.1667, 0.2259], ["C", 0.8333, 0.5, 0.2259], ["C", 0.0, 0.8333, 0.2259], ["C", 0.0, 0.3333, 0.2259], ["H", 0.1667, 0.6667, 0.2485], ["H", 0.3333, 0.0, 0.2485], ["H", 0.1667, 0.1667, 0.2485], ["H", 0.3333, 0.5, 0.2485], ["H", 0.5, 0.8333, 0.2485], ["H", 0.5, 0.3333, 0.2485], ["H", 0.6667, 0.6667, 0.2485], ["H", 0.8333, 0.0, 0.2485], ["H", 0.6667, 0.1667, 0.2485], ["H", 0.8333, 0.5, 0.2485], ["H", 0.0, 0.8333, 0.2485], ["H", 0.0, 0.3333, 0.2485], ["B", 0.4875, 0.3695, 0.8546], ["B", 0.1033, 0.176, 0.7496], ["O", 0.6794, 0.2344, 0.6779], ["O", 0.6778, 0.0434, 0.6497], ["O", 0.9939, 0.2089, 0.8297], ["O", 0.0529, 0.3823, 0.8794], ["O", 0.3811, 0.5426, 0.653], ["O", 0.9958, 0.8019, 0.8758], ["O", 0.0284, 0.3757, 0.9273], ["O", 0.6958, 0.1482, 0.9314], ["O", 0.4658, 0.0535, 0.6575], ["O", 0.2428, 0.2082, 0.7514], ["O", 0.2473, 0.5625, 0.8405], ["O", 0.4867, 0.522, 0.6116], ["O", 0.7099, 0.762, 0.8657], ["O", 0.1207, 0.0348, 0.6989], ["O", 0.6537, 0.2918, 0.9659], ["O", 0.1104, 0.6786, 0.8549], ["B", 0.4926, 0.7441, 0.9516], ["B", 0.1719, 0.763, 0.66], ["B", 0.0701, 0.4095, 0.9542], ["O", 0.122, 0.4298, 0.6559], ["B", 0.691, 0.2484, 0.7547], ["O", 0.2022, 0.7043, 0.8083], ["B", 0.1394, 0.9727, 0.6752], ["O", 0.546, 0.2993, 0.7121], ["O", 0.0709, 0.6206, 0.6569], ["O", 0.7868, 0.0469, 0.7478], ["O", 0.3372, 0.3071, 0.8556], ["O", 0.1545, 0.043, 0.6501], ["B", 0.4064, 0.9417, 0.6387], ["O", 0.5455, 0.2831, 0.8586], ["B", 0.684, 0.8624, 0.6956], ["Sc", 0.0417, 0.1736, 0.6371], ["B", 0.2506, 0.1656, 0.8681], ["B", 0.462, 0.1347, 0.8668], ["B", 0.9883, 0.8092, 0.9043], ["O", 0.5162, 0.8455, 0.8498], ["N", 0.7005, 0.5485, 0.656], ["B", 0.6116, 0.117, 0.6616], ["N", 0.3731, 0.5185, 0.7397], ["O", 0.0204, 0.4902, 0.9678], ["O", 0.0007, 0.5555, 0.7806], ["B", 0.8043, 0.1265, 0.941], ["O", 0.2534, 0.5506, 0.9092], ["O", 0.6676, 0.9681, 0.7048], ["O", 0.56, 0.5195, 0.851], ["B", 0.0725, 0.514, 0.6416], ["O", 0.6268, 0.8115, 0.9652], ["O", 0.3637, 0.684, 0.9667], ["B", 0.4359, 0.3332, 0.9532], ["O", 0.2758, 0.4205, 0.6938], ["O", 0.3489, 0.2017, 0.9654], ["O", 0.3174, 0.0881, 0.8739], ["O", 0.7586, 0.0622, 0.8465], ["B", 0.4026, 0.5677, 0.6246], ["O", 0.9377, 0.9224, 0.829], ["B", 0.01, 0.721, 0.853], ["O", 0.6802, 0.3875, 0.6151], ["O", 0.7309, 0.7253, 0.8087], ["B", 0.3523, 0.5743, 0.7666], ["O", 0.0456, 0.1783, 0.7234], ["B", 0.1869, 0.6461, 0.8348], ["B", 0.1027, 0.5671, 0.7209], ["B", 0.9313, 0.9836, 0.9355], ["O", 0.9159, 0.6907, 0.8313], ["N", 0.692, 0.1919, 0.7267], ["O", 0.1559, 0.8769, 0.6126], ["B", 0.635, 0.247, 0.705], ["Sc", 0.3919, 0.3378, 0.7258], ["O", 0.5204, 0.0307, 0.9666], ["B", 0.5759, 0.4516, 0.9124], ["O", 0.3483, 0.6447, 0.6116], ["O", 0.7759, 0.3866, 0.7634], ["O", 0.9833, 0.1277, 0.6758], ["O", 0.1156, 0.1345, 0.8731], ["B", 0.6991, 0.6511, 0.6703], ["O", 0.2976, 0.1373, 0.6107], ["B", 0.1108, 0.4411, 0.9038], ["Sc", 0.9021, 0.9735, 0.8645], ["B", 0.1461, 0.6167, 0.7851], ["O", 0.4383, 0.6066, 0.7895], ["O", 0.1353, 0.8092, 0.966], ["O", 0.8583, 0.0528, 0.9266], ["B", 0.36, 0.6904, 0.9071], ["O", 0.951, 0.9123, 0.9131], ["Sc", 0.1563, 0.3516, 0.8499], ["B", 0.8692, 0.1123, 0.7716], ["O", 0.1528, 0.3583, 0.9669], ["B", 0.8588, 0.778, 0.8223], ["O", 0.0114, 0.7283, 0.9232], ["O", 0.6769, 0.8847, 0.613], ["B", 0.6208, 0.1593, 0.9541], ["N", 0.691, 0.7546, 0.6854], ["O", 0.5614, 0.0426, 0.8176], ["O", 0.1742, 0.3254, 0.6109], ["B", 0.8534, 0.136, 0.8238], ["O", 0.0132, 0.4815, 0.6151], ["N", 0.9738, 0.5256, 0.7294], ["B", 0.1677, 0.0128, 0.6209], ["O", 0.3031, 0.8088, 0.6475], ["O", 0.8245, 0.6484, 0.6123], ["O", 0.9808, 0.9869, 0.9627], ["B", 0.9177, 0.4902, 0.757], ["B", 0.0052, 0.7358, 0.9518], ["O", 0.8454, 0.1426, 0.6132], ["O", 0.0133, 0.152, 0.7723], ["B", 0.2568, 0.4682, 0.6672], ["B", 0.4518, 0.8852, 0.8713], ["O", 0.872, 0.6739, 0.9652], ["B", 0.6553, 0.6233, 0.8725], ["O", 0.2291, 0.6009, 0.7098], ["N", 0.5175, 0.039, 0.8676], ["O", 0.4618, 0.966, 0.6119], ["B", 0.7328, 0.5251, 0.6287], ["O", 0.4861, 0.7377, 0.9233], ["O", 0.5983, 0.1487, 0.7738], ["O", 0.2265, 0.5852, 0.7671], ["O", 0.1407, 0.8468, 0.677], ["O", 0.025, 0.0121, 0.61], ["B", 0.6017, 0.0121, 0.8437], ["B", 0.6492, 0.1039, 0.7954], ["B", 0.0485, 0.114, 0.6989], ["Sc", 0.5486, 0.689, 0.8236], ["N", 0.7956, 0.1253, 0.7958], ["O", 0.4871, 0.4649, 0.9662], ["O", 0.4772, 0.3347, 0.9255], ["O", 0.3557, 0.7909, 0.8903], ["B", 0.7192, 0.0742, 0.7266], ["B", 0.7248, 0.0172, 0.6255], ["O", 0.8507, 0.1718, 0.9682], ["B", 0.2951, 0.5175, 0.7163], ["N", 0.6657, 0.5606, 0.8981]]}, "definitions": "The barrier for holes is the channel's valence edge less the insulator's, and that for electrons is the insulator's conduction edge less the channel's. By our own rule, the glass's valence edge passes over one filled level for every 20 anions, which in oxides usually puts it 0.2 to 0.7 eV under the highest, and with nitrogen can put it further. Its conduction edge passes over up to as many empty levels that are spread over fewer than ten atoms.", "run_times": ["r²SCAN and HSE06 on the channel's crystal (8 atoms): 8 s on 16 vCPUs (Intel Xeon).", "melt, quench and vibrations of the glass with PET-MAD, 6 runs (131 atoms): 1,774 to 3,692 s each on 4 vCPUs (AMD EPYC, Intel Xeon).", "r²SCAN relaxation of the glass in the DFT code, 6 runs (131 atoms): 337 to 833 s each on 16 vCPUs (AMD EPYC, Intel Xeon).", "levels of the glass in the DFT code, once with HSE06 and twice with dielectric-dependent PBE0, 6 runs (131 atoms): 321 to 393 s each on 16 vCPUs (AMD EPYC, Intel Xeon).", "melt and quench of the insulator on the channel with PET-MAD, 10 runs (301 atoms): 750 to 4,580 s each on 16 vCPUs (AMD EPYC, Intel Xeon).", "r²SCAN relaxation of the stack in the DFT code, 10 runs (397 atoms): 184 to 503 s each on 16 vCPUs (AMD EPYC, Intel Xeon)."]}